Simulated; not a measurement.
{"formula": "LaCeCuS4", "space_group": "P2_1/m", "property": "electric field gradients and quadrupole couplings", "method": {"name": "r²SCAN", "program": "dft", "known_error": "In our tests on 74 crystals, none a known magnet or with a U, 83 quadrupole couplings lay typically 10% from the measured ones, but small ones can be far off, and in four salts with nearly degenerate d orbitals Fe's Mössbauer splittings were mostly 1.6 to 3 times too large."}, "notes": ["The gradients are for atoms at rest. Vzz is the tensor's principal value of largest size. A coupling is the size of eQVzz/h, for the isotope's tabulated quadrupole moment Q (Stone, IAEA, INDC(NDS)-0833, 2021). A site's number counts its element's sites in the structure's order.", "Spin–orbit coupling is left out, which can move the gradients at and beside Ce. In our tests it moved some heavy elements' by next to nothing, and Bi's in Bi₂Se₃ by over half.", "The gradients are those of the magnetic state, whose order, uneven filling of the orbitals or slight distortion can give a site a gradient or an asymmetry that the structure's symmetry forbids. Where it makes a site's atoms differ, the largest is given. An NQR line leaves out the hyperfine field of that order, which would split it.", "The remaining notes are on the crystal's structure and ground state.", "r²SCAN leaves the 4f electron of trivalent Ce at the Fermi level, which can make an insulator a metal. A partly filled 4f shell has several states in r²SCAN, and a calculation can end in one that is up to 0.1 eV per atom above the lowest.", "r²SCAN can give a metal moments that are too large, or that the real one lacks, and can choose the wrong order."], "caution": "Some of these results are doubtful; see the notes after them.", "values": {"sites": {"La": {"Vzz_1e21_V_per_m2": -4.43, "asymmetry": 0.11, "isotope": "139La", "quadrupole_coupling_size_MHz": 22.1, "highest_NQR_line_MHz": 4.73}, "Ce": {"Vzz_1e21_V_per_m2": null}, "Cu": {"Vzz_1e21_V_per_m2": 3.99, "asymmetry": 0.86, "Vzz_axis": "along b", "isotope": "63Cu", "quadrupole_coupling_size_MHz": 21.2, "highest_NQR_line_MHz": 11.8}, "S1": {"Vzz_1e21_V_per_m2": 3.5, "asymmetry": 0.83, "isotope": "33S", "quadrupole_coupling_size_MHz": 5.87, "highest_NQR_line_MHz": 3.26}, "S2": {"Vzz_1e21_V_per_m2": 3.47, "asymmetry": 0.66, "isotope": "33S", "quadrupole_coupling_size_MHz": 5.82, "highest_NQR_line_MHz": 3.11}, "S3": {"Vzz_1e21_V_per_m2": 9.2, "asymmetry": 0.26, "isotope": "33S", "quadrupole_coupling_size_MHz": 15.4, "highest_NQR_line_MHz": 7.81}}}, "structure": {"cell": {"a": 6.727, "b": 5.814, "c": 8.128, "beta": 107.38}, "sites": [["La", "2e", 0.231, 0.25, 0.432], ["Ce", "2e", 0.2455, 0.25, 0.9378], ["Cu", "2e", 0.7426, 0.25, 0.8115], ["S", "2e", 0.9306, 0.25, 0.6194], ["S", "2e", 0.9233, 0.25, 0.0963], ["S", "4f", 0.4872, 0.5124, 0.7462]], "relaxed_in": "r²SCAN", "starting_structure": "a calculated one from the Alexandria database"}, "ground_state": {"method": "r²SCAN", "program": "dft", "energy_above_hull_meV_per_atom": 32, "magnetic_order": "ferromagnetic", "kind_of_order_is_decided_in_this_method": false}, "notes_on_the_results": {"notes": ["In 10²¹ V/m², Vzz comes out as +6.68 (asymmetry 0.60) at Ce. That isn't given as a value, since the f shell may be partly filled, and this calculation can't be relied on for which of its orbitals are filled.", "At Cu, a coarser mesh of k-points changes the gradient by 9%.", "By Löwdin's projections, Cu's d orbitals hold 9.68 electrons, and dxy + dx²−y² − (dxz + dyz)/2 − dz² is +0.01, with z along the axis of Vzz. These counts move charge from anions to cations, so they compare only between sites with like neighbours, and to about 0.03 electron. A positive imbalance makes Vzz more positive, but uneven p orbitals, which aren't counted, often outweigh it.", "At La, S1, S2 and S3, a coarser mesh of k-points may change the gradient by up to a quarter, or by 0.04 × 10²¹ V/m² where it is small.", "Where the asymmetry is near 1, Vzz's sign and axis say little.", "The remaining notes are on the crystal's structure and ground state.", "The magnetic order is undecided, since the states that were compared may fill their orbitals differently."]}, "run_times": {"this_property": ["r²SCAN single point with electric field gradients, 2 runs (14 atoms, spin-polarised): 1.9 min (288 k-points) and 7.0 min (616 k-points) on 16 vCPUs (Intel Xeon).", "r²SCAN single point (14 atoms, 288 k-points, spin-polarised): 3.5 min on 16 vCPUs (Intel Xeon).", "Together these used 3.3 vCPU-hours."]}}